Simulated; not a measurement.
{"formula": "Cu2TiF8", "space_group": "C2/m", "property": "dielectric response", "method": {"name": "r²SCAN finite displacements for the vibrations and the Born charges, by forces and Berry phases, and HSE06 perturbation theory for the electronic permittivity, at 0 K, in its magnetic order and averaged over that order's domains", "program": "dft", "known_error": "In our tests of this method on magnetic insulators in which HSE06 gave a value, most of them with a U, the electronic permittivity was typically 5% from the measured one (12 crystals, whose mean errors reached 10%), and the static one typically 7% (15, many measured at room temperature, whose mean errors reached 21%)."}, "notes": ["Perturbation theory here doesn't take r²SCAN with spin, so the electronic permittivity is HSE06's, on the same structure.", "The indices and the reflectance, at normal incidence, hold well below the gap and above the vibrations, and the polarisability is by Clausius and Mossotti's relation. A single permittivity is a mean over directions, and the single index and the reflectance follow from the mean electronic permittivity. The principal indices are listed lowest first, and the birefringence is their spread.", "Tensors have x along a and y in the plane of a and b, and a Born tensor is that of the atom at its site's listed position, with a row for each direction of the field. An element's sites are numbered in the structure's order.", "The listed frequencies are harmonic, at Γ and transverse, with each degenerate set given once. Stability away from Γ wasn't calculated.", "The remaining notes are on the crystal's structure and ground state.", "r²SCAN can choose the wrong magnetic order, or give one to a crystal that really has none."], "caution": "Some of these results are doubtful; see the notes after them.", "structure": {"cell": {"a": 8.705, "b": 6.669, "c": 4.485, "beta": 92.47}, "sites": [["Cu", "4i", 0.3816, 0, 0.7402], ["Ti", "2a", 0, 0, 0], ["F", "4i", 0.165, 0, 0.7388], ["F", "4i", 0.406, 0, 0.2535], ["F", "8j", 0.1047, 0.1985, 0.221]], "relaxed_in": "r²SCAN", "starting_structure": "a calculated one from the Alexandria database"}, "values": {"static_permittivity": 8.25, "electronic_permittivity": 2.57, "ionic_permittivity": 5.69, "refractive_index": 1.6, "principal_refractive_indices": [1.548, 1.627, 1.629], "birefringence": 0.081, "reflectance_below_the_gap": 0.053, "electronic_polarisability_Å3_per_formula_unit": 10.6, "static_permittivity_tensor": [[6.01, 0, -0.94], [0, 8.54, 0], [-0.94, 0, 10.2]], "electronic_permittivity_tensor": [[2.64, 0, -0.04], [0, 2.65, 0], [-0.04, 0, 2.4]], "born_charges_e": [{"site": "Cu", "mean": 2.28, "tensor": [[2.42, 0, -0.06], [0, 2.38, 0], [-0.3, 0, 2.05]]}, {"site": "Ti", "mean": 4.97, "tensor": [[5.14, 0, -0.53], [0, 5.49, 0], [0.21, 0, 4.26]]}, {"site": "F1", "mean": -1.25, "tensor": [[-2.32, 0, 0.77], [0, -0.52, 0], [0.57, 0, -0.91]]}, {"site": "F2", "mean": -1.03, "tensor": [[-1.02, 0, 0.06], [0, -0.68, 0], [0.24, 0, -1.38]]}, {"site": "F3", "mean": -1.24, "tensor": [[-0.83, -0.47, -0.26], [-0.57, -1.96, -0.63], [-0.31, -0.59, -0.95]]}], "infrared_active_frequencies_cm-1": [101, 140, 181, 185, 192, 220, 253, 291, 297, 312, 361, 493, 524, 549, 567], "permittivity_that_each_adds": [0.97, 0.12, 1.06, 0.0, 0.4, 1.14, 0.12, 0.0, 0.08, 0.17, 0.17, 0.1, 0.67, 0.53, 0.16], "other_optical_frequencies_cm-1": [83, 101, 121, 142, 213, 226, 248, 283, 298, 309, 360, 457, 481, 510, 633], "highest_polar_longitudinal_frequency_cm-1": 722}, "ground_state": {"method": "r²SCAN", "program": "dft", "energy_above_hull_meV_per_atom": 47, "magnetic_order": "antiferromagnetic"}, "notes_on_the_results": {"notes": ["Of the 5.69 that the ions add to the mean permittivity, 1.14 comes from the vibration at 220 cm⁻¹ (kinetic energy 66% F and 29% Cu), 1.06 from that at 181 cm⁻¹ (69% F and 21% Cu) and 0.97 from that at 101 cm⁻¹ (49% Cu, 36% F and 15% Ti). The polar vibrations' mean frequency, weighted by what each adds and taken over inverse squares, is 178 cm⁻¹.", "The lowest optical vibration's kinetic energy is 95% F, and the highest one's 98% F.", "Where the gap without exact exchange is narrow or closed, as it is here, HSE06's electronic permittivity can be far off.", "The structure's symmetry forbids piezoelectricity.", "For comparison, the crystal was relaxed again and calculated wholly in PBEsol, with a U of 7 eV on Cu. Its volume there is 1.0% larger. Its gap on the k-mesh is then 2.95 eV. That gives a mean electronic permittivity of 2.90 and a static one of 9.30, with the lowest vibration at 82 cm⁻¹. That relaxation, and any run in PBEsol with phonons or Berry phases, count in this record's times, but not in its values.", "The remaining notes are on the crystal's structure and ground state.", "Without a U, the gap in r²SCAN of a compound with moments on an open d shell can be several times too narrow."]}, "run_times": {"this_property": ["r²SCAN finite-difference Γ-point phonons with their ground state (22 atoms, 100 k-points, spin-polarised): 28 min on 16 vCPUs (Intel Xeon).", "r²SCAN single point with Berry-phase polarisation, 34 runs (22 atoms, 252 k-points, spin-polarised): 31 s to 2.4 min each on 16 vCPUs, summing to 53 min.", "HSE06 single point (22 atoms, 32 k-points, spin-polarised): 50 s on 16 vCPUs (AMD EPYC).", "HSE06 DFPT permittivity and Born charges with their ground state (22 atoms, 32 k-points, further k-points of its own for the field's response, spin-polarised): 16 min on 32 vCPUs (Intel Xeon).", "PBEsol+U single point, 4 runs (22 atoms, spin-polarised): from 21 s (24 k-points, light settings) to 38 s (40 k-points) on 4 vCPUs (Intel Xeon), summing to 2.1 min.", "PBEsol+U single point (22 atoms, 168 k-points, spin-polarised): 57 s on 16 vCPUs (Intel Xeon).", "PBEsol+U search for the lowest filling of the orbitals, 2 runs (22 atoms, 12 k-points, spin-polarised, light settings): 23 to 85 s each on 4 vCPUs (Intel Xeon).", "PBEsol+U relaxation (22 atoms, 40 k-points, spin-polarised, 6 steps): 23 s on 16 vCPUs (AMD EPYC).", "PBEsol+U single point with band energies, 2 runs (22 atoms, 168 k-points, spin-polarised): 54 s (bands at 44 k-points) and 58 s (bands at 156 k-points) on 16 vCPUs.", "PBEsol+U DFPT Γ-point phonons, permittivity and Born charges with their ground state (22 atoms, 32 k-points, further k-points of its own for the field's response, spin-polarised): 3.0 min on 16 vCPUs (Intel Xeon).", "Together these used 32 vCPU-hours."]}}